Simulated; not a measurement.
{"formula": "Hf2Cu", "space_group": "I4/mmm", "property": "relaxed structure and ground state", "method": {"name": "revPBE+D3", "program": "dft", "in_general": "The crystal is relaxed with density functional theory in a plane-wave PAW code, using revPBE+D3, with spin. That is revPBE, a GGA functional, with the D3(BJ) correction for dispersion forces. DFT starts from a learned potential's guess (PET-MAD or PET-OMat) where that lies near the starting structure, and from the starting structure too where the guess goes far. A few collinear magnetic orders are tried wherever a moment survives, and the relaxation keeps the starting symmetry unless such an order lowers it. All this is at 0 K, for perfectly ordered crystals, without zero-point energy, spin–orbit coupling or a Hubbard U."}, "structure": {"cell": {"a": 3.132, "c": 11.037}, "sites": [["Hf", "4e", 0, 0, 0.3438], ["Cu", "2a", 0, 0, 0]], "relaxed_in": "revPBE+D3", "starting_structure": "a measured one from the Crystallography Open Database", "before_relaxation": {"space_group": "I4/mmm", "cell": {"a": 3.17, "c": 11.133}, "sites": [["Hf", "4e", 0, 0, 0.34], ["Cu", "2a", 0, 0, 0]]}}, "values": {"volume_Å3_per_atom": 18.05, "density_g_per_cm3": 12.9, "formation_energy_eV_per_atom": -0.12, "band_gap_eV": 0.0, "magnetic_order": "none"}, "measured": ["Measured at an unlisted temperature: a = 3.170 Å and c = 11.133 Å (Transactions of the Metallurgical Society of AIME 224, 195, 1962; COD 1524980). The relaxed volume is 3.2% smaller. In the measured cell, the relaxed fractional coordinates put every atom within 0.05 Å of its measured place."], "notes_on_the_results": {"notes": ["Relaxed Hf₂Cu: space group I4/mmm, 3 atoms in the primitive cell, 18.05 Å³ per atom, 12.90 g/cm³", "Neighbours: Hf has 4 Cu at 2.81 Å and 9 Hf (4 at 3.03, 4 at 3.13 and 1 at 3.45 Å). Cu has 8 Hf at 2.81 Å and 4 Cu at 3.13 Å [distorted cuboctahedron].", "Formation energy: −0.120 eV per atom, from hcp Hf (space group P6_3/mmc) and fcc Cu (space group Fm-3m).", "Magnetism: no moments. No lower state came from starting with parallel spins.", "Band gap (revPBE+D3): none, so it is a metal. The density of states at the Fermi level, averaged over about 0.1 eV, is 0.47 per eV per atom."]}, "run_times": {"this_calculation": ["revPBE+D3 single point, 4 runs (3 atoms): from 3 s (576 k-points, light settings) to 8 s (576 k-points, spin-polarised, light settings) on 4 vCPUs, summing to 20 s.", "revPBE+D3 relaxation, 2 runs (3 atoms): 22 s (800 k-points, 7 steps) and 50 s (3,888 k-points, 5 steps) on 4 vCPUs.", "revPBE+D3 single point with band energies (3 atoms, 800 k-points, bands at 346 k-points): 5 s on 4 vCPUs (AMD EPYC).", "s-dftd3, D3 dispersion energies at several volumes (3 atoms): 1 s on 4 vCPUs (AMD EPYC).", "Together these used 6.5 vCPU-minutes."]}}